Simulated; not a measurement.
{"material": "amorphous Zr₄₈Ti₂₁Ga₁₆Al₁₅ oxide", "family": "optical oxide films and glasses", "design": {"base": "Zr", "second": "Ga", "second_percent": 16, "third": "Ti", "third_percent": 21, "fourth": "Al", "fourth_percent": 15}, "nominal_atomic_percent": {"Al": 5.27, "Ga": 5.62, "O": 64.85, "Ti": 7.38, "Zr": 16.87}, "method": "One cell of this glass, which learned potentials quenched from the melt and DFT then relaxed. One cell's values scatter about the glass's. Springs kept the hot anions from pairing. So fast a quench leaves more disorder than a real glass has, and the composition may really crystallise or unmix. VASP then calculated the cells in r²SCAN+rVV10 at one k-point, without spin. A cell counts as relaxed if no force is over 0.15 eV/Å. A learned potential proposes how the ions follow a strain or a field, and directions in which it slides are pinned. That can leave one cell's modulus a fifth too high. The moduli are Voigt's averages, an upper bound. Neighbours are counted within 1.32 times the cation's usual distance to its three nearest anions, and their means are over the cations. The mean bond length averages each kind of bond's median. The formation energy is from the elements' crystals and molecules, whose runs had their own cutoff and k-meshes, with no correction. The electrons' responses are plain r²SCAN's. The spectrum is of independent electrons on a finer mesh, with the empty bands raised by HSE06's shift. Tauc's line is fitted where α is 30,000 to 200,000 per cm, and no gap is given where it ends well below the cells' lowest transitions. The index is at 633 nm, from ε∞ in a finite field, with that spectrum's dispersion.", "check_against_measurements": {"summary": "Against measurements on dense films and bulk glasses of oxides and oxynitrides, this method's mean error, and its root-mean-square error in a change, were: density 1% low and 5% (45 cases); Young's modulus 18% low and 21% (29 cases); index 1% high and 3% (34 cases); dielectric constant κ 3% low and 37% (76 cases); Tauc gap 13% low and 23% (31 cases, and 1 with no value). Over amorphous materials of all sorts, they were 1% high and 2% for 50 bond lengths, and 1% high and 13% for 53 coordination numbers. No formation energy or thermal conductivity was compared.", "properties": {"density": {"bar": "met", "least_change_taken_as_resolved": "12%"}, "Young's modulus": {"bar": "missed, with an error in a change of 21% (23% among films), against a bar of 11% and 64% for predicting no change", "least_change_taken_as_resolved": "26%"}, "refractive index": {"bar": "missed, with an error in a change of 4.1% among films, against a bar of 3.5% and 19% for predicting no change", "least_change_taken_as_resolved": "7%"}, "dielectric constant κ": {"bar": "missed, with an error in a change of 37% (45% among films), against a bar of 15% and 90% for predicting no change", "least_change_taken_as_resolved": "57%"}, "Tauc gap": {"bar": "missed, with an error in a change of 23%, against a bar of 9% and 39% for predicting no change", "least_change_taken_as_resolved": "26%"}, "mean bond length": {"bar": "missed, with an error in a change of 2.7% among films, against a bar of 2% and 22% for predicting no change", "least_change_taken_as_resolved": "4%"}, "mean coordination number": {"bar": "missed, with an error in a change of 13% (15% among films), against a bar of 10% and 69% for predicting no change", "least_change_taken_as_resolved": "17%"}}}, "known_limit": "In the comparison with measurements, five of nine films with much La or Zr had a calculated κ of 1.6 to 1.8 times the measured one, though two of LaLuO₃ had a third too little. So a rise in κ that comes from adding either may not be real.", "atoms_in_the_cell": {"Al": 5, "Ga": 7, "O": 66, "Ti": 7, "Zr": 17}, "density_g_per_cm3": 4.877, "youngs_modulus_gpa": 134.656, "mean_coordination": 5.722, "mean_bond_length_angstrom": 2.017, "formation_energy_ev_per_atom": -3.218, "static_dielectric_constant": 17.976, "refractive_index": 2.117, "tauc_gap_ev": 4.31, "bulk_modulus_gpa": 110.589, "shear_modulus_gpa": 51.908, "electronic_dielectric_constant": 4.32, "hse06_gap_between_levels_at_gamma_ev": 4.237, "failures": [], "structure_from_the_learned_potential": {"cubic_cell_side_angstrom": 10.692, "positions_angstrom": {"Al": [[4.207, 0.282, 2.883], [6.507, 3.704, 3.483], [3.558, 8.465, 9.12], [3.298, 2.873, 8.491], [1.622, 3.805, 10.521]], "Ga": [[3.402, 10.067, 0.491], [6.495, 9.264, 6.737], [9.641, 5.437, 9.933], [0.573, 9.141, 6.672], [2.535, 8.752, 3.007], [7.411, 1.492, 8.244], [9.858, 10.301, 9.41]], "O": [[6.531, 10.142, 1.65], [0.394, 3.021, 0.879], [7.395, 2.714, 9.745], [2.581, 10.637, 3.487], [1.802, 9.508, 1.279], [9.719, 6.671, 3.601], [4.136, 0.941, 1.2], [4.835, 2.937, 5.857], [9.633, 6.635, 0.87], [8.212, 5.674, 8.634], [8.213, 8.984, 5.993], [4.281, 9.244, 2.422], [9.279, 1.212, 8.584], [4.57, 3.236, 9.774], [7.405, 6.543, 6.414], [10.53, 8.73, 2.4], [5.479, 0.794, 4.005], [4.681, 8.909, 10.417], [5.476, 8.254, 5.552], [3.908, 6.806, 8.421], [2.635, 3.952, 1.346], [2.074, 7.741, 9.951], [0.077, 0.644, 10.604], [6.409, 0.456, 9.633], [4.49, 5.85, 5.619], [4.772, 4.283, 3.529], [4.37, 9.247, 7.606], [0.262, 9.876, 5.022], [2.266, 6.982, 2.097], [7.833, 2.506, 4.061], [5.714, 4.765, 8.046], [8.855, 9.438, 10.65], [4.691, 5.667, 0.421], [4.192, 1.428, 7.914], [10.299, 3.699, 9.003], [8.88, 10.421, 3.4], [5.028, 6.89, 3.027], [9.715, 4.764, 5.975], [6.75, 7.623, 0.853], [2.787, 4.627, 9.065], [1.287, 0.423, 7.176], [2.026, 5.002, 3.857], [2.421, 7.967, 4.656], [0.444, 1.357, 3.091], [7.333, 7.998, 3.604], [3.433, 0.3, 5.782], [1.945, 5.766, 6.43], [10.341, 7.519, 5.955], [1.861, 2.359, 9.377], [2.44, 2.561, 4.255], [6.332, 2.595, 1.964], [10.405, 6.7, 8.617], [2.045, 8.329, 7.433], [7.165, 8.586, 8.384], [10.433, 2.183, 5.782], [7.343, 5.213, 2.877], [0.915, 5.488, 10.448], [10.185, 4.267, 3.322], [2.257, 3.118, 6.956], [6.538, 0.502, 6.806], [8.861, 4.321, 0.653], [7.948, 2.956, 7.028], [2.751, 10.199, 9.424], [6.975, 4.487, 5.23], [8.72, 1.302, 1.383], [10.043, 9.207, 8.023]], "Ti": [[5.024, 1.223, 5.876], [6.05, 8.307, 2.295], [8.9, 3.194, 5.446], [9.024, 5.404, 2.219], [3.118, 10.684, 7.725], [4.551, 5.261, 9.401], [7.28, 4.831, 7.252]], "Zr": [[3.745, 5.473, 2.211], [0.456, 2.339, 7.786], [6.29, 6.375, 4.633], [1.179, 3.265, 2.736], [9.293, 8.616, 4.269], [3.625, 7.612, 6.17], [5.725, 2.031, 0.126], [10.399, 10.658, 1.812], [6.855, 9.233, 10.316], [9.351, 2.457, 10.55], [0.338, 5.831, 4.913], [7.381, 0.867, 2.853], [1.483, 0.85, 4.93], [0.822, 7.527, 0.866], [8.801, 7.524, 7.55], [1.653, 6.333, 8.498], [3.257, 4.182, 5.371]]}}, "structure_relaxed_by_dft": {"cubic_cell_side_angstrom": 10.667, "positions_angstrom": {"Al": [[4.107, 0.233, 2.892], [6.492, 3.678, 3.472], [3.681, 8.414, 9.082], [3.295, 2.856, 8.458], [1.637, 3.816, 10.493]], "Ga": [[3.441, 9.954, 0.525], [6.417, 9.219, 6.777], [9.623, 5.436, 9.918], [0.56, 9.158, 6.684], [2.224, 8.731, 3.003], [7.398, 1.5, 8.225], [9.905, 10.311, 9.426]], "O": [[6.472, 10.109, 1.646], [0.369, 3.093, 0.869], [7.345, 2.739, 9.715], [2.459, 10.586, 3.458], [1.703, 9.513, 1.104], [9.617, 6.674, 3.637], [4.118, 0.914, 1.209], [4.858, 2.891, 5.789], [9.634, 6.661, 0.906], [8.186, 5.669, 8.62], [8.153, 8.974, 6.013], [4.118, 9.179, 2.355], [9.266, 1.228, 8.588], [4.55, 3.203, 9.744], [7.365, 6.521, 6.414], [0.132, 8.701, 2.625], [5.419, 0.716, 3.986], [4.78, 8.845, 10.394], [5.442, 8.228, 5.497], [3.959, 6.77, 8.329], [2.646, 3.924, 1.336], [2.198, 7.679, 9.899], [0.09, 0.754, 10.6], [6.453, 0.435, 9.641], [4.477, 5.821, 5.601], [4.769, 4.273, 3.519], [4.438, 9.211, 7.565], [0.188, 9.933, 5.061], [2.239, 6.937, 2.025], [7.811, 2.469, 4.061], [5.685, 4.681, 7.979], [8.995, 9.41, 0.09], [4.692, 5.657, 0.4], [4.168, 1.406, 7.864], [10.253, 3.732, 8.967], [8.861, 10.313, 3.287], [4.986, 6.873, 3.027], [9.736, 4.794, 5.95], [6.799, 7.594, 0.91], [2.797, 4.629, 9.029], [1.269, 0.442, 7.205], [2.029, 4.986, 3.831], [2.28, 7.837, 4.63], [0.391, 1.386, 3.074], [7.267, 8.001, 3.604], [3.389, 0.234, 5.749], [1.939, 5.759, 6.418], [10.319, 7.534, 5.969], [1.844, 2.384, 9.346], [2.459, 2.534, 4.201], [6.312, 2.574, 1.972], [10.387, 6.752, 8.66], [2.073, 8.363, 7.397], [7.179, 8.558, 8.422], [10.435, 2.218, 5.762], [7.29, 5.202, 2.861], [0.931, 5.494, 10.407], [10.14, 4.29, 3.307], [2.279, 3.101, 6.913], [6.52, 0.508, 6.791], [8.815, 4.352, 0.657], [7.986, 2.959, 7.001], [2.854, 10.139, 9.399], [7.005, 4.469, 5.203], [8.667, 1.303, 1.381], [9.999, 9.21, 8.036]], "Ti": [[4.997, 1.175, 5.857], [5.979, 8.287, 2.296], [8.904, 3.24, 5.404], [8.981, 5.431, 2.232], [3.094, 10.627, 7.699], [4.568, 5.235, 9.354], [7.276, 4.805, 7.238]], "Zr": [[3.732, 5.472, 2.186], [0.43, 2.369, 7.778], [6.275, 6.346, 4.616], [1.162, 3.272, 2.716], [9.233, 8.605, 4.302], [3.601, 7.591, 6.101], [5.693, 1.997, 0.14], [10.421, 10.61, 1.802], [6.942, 9.202, 10.359], [9.294, 2.477, 10.553], [0.389, 5.887, 4.883], [7.347, 0.846, 2.86], [1.443, 0.887, 4.947], [0.838, 7.519, 0.775], [8.779, 7.507, 7.542], [1.669, 6.33, 8.458], [3.269, 4.151, 5.336]]}}, "run_times": ["melt and quench on the learned potential PET-MAD-S 1.6 (with VASP's single points, to correct its pressure), 6 runs (97 to 102 atoms): 3,524 to 3,855 s each on 4 vCPUs (Intel Xeon).", "r²SCAN+rVV10 relaxation in VASP, 6 runs (97 to 102 atoms): 532 to 3,215 s each on 16 vCPUs (AMD EPYC, Intel Xeon).", "r²SCAN response to a field in VASP, 4 runs (97 to 102 atoms): 1,724 to 2,338 s each on 16 vCPUs (AMD EPYC).", "r²SCAN+rVV10 force constants in VASP, 4 runs (97 to 102 atoms): 930 to 1,787 s each on 16 vCPUs (AMD EPYC, Intel Xeon).", "r²SCAN+rVV10 elastic constants in VASP, 6 runs (97 to 102 atoms): 1,535 to 2,420 s each on 16 vCPUs (AMD EPYC, Intel Xeon).", "HSE06 levels in VASP, 4 runs (97 to 102 atoms): 256 to 331 s each on 16 vCPUs (AMD EPYC, Intel Xeon).", "r²SCAN optical spectrum in VASP, 4 runs (97 to 102 atoms): 785 to 1,110 s each on 16 vCPUs (AMD EPYC)."]}